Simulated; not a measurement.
{"formula": "Sc2TiRh3", "space_group": "P4/mmm", "property": "orbital make-up of the electronic states", "method": {"name": "r²SCAN, with Löwdin's projections of the states", "program": "our DFT code", "known_error": "In our tests on 61 crystals, our DFT code and VASP agreed within 0.05 eV on a centre and 1 point on a share nine times in ten, but another choice of orbitals often changes a share by 10 to 60% of itself, and typically moves a centre by 0.1 eV, or by 0.3 for an early metal's d and 0.7 for a metal's p."}, "notes": ["Our DFT code projects the states on free atoms' orbitals, made orthogonal by Löwdin's method, and our own script averages over energy, so counts and shares are approximate.", "A shell's centre is the mean energy of the middle 80% of its filled states, over all its element's atoms, and its marks are the means around their 10% and 90% points. Its count includes its share of the bonds, so a formally empty shell has one too.", "Energies are from the Fermi level, and states are counted down to −12 eV, or −17 for Sc 3d and Ti 3d. A shell may have gaps between its marks, so its centre is a mean and needn't be a level. Weight in a distant band can pull a mark far out, and the centre too.", "Densities of states are of both spins, and are converged to about 5%, except beside narrow peaks and in dips. Those at the Fermi level are averaged over about 0.1 eV, so beside a steep edge they take in its tail.", "The rest of the states lies in shells that aren't named, such as most elements' outer s, or in no orbital, as between the atoms. Most metals' empty p shells aren't projected on, so their neighbours' counts and shares take in part of that weight.", "The d shell of Sc is wide enough to take in part of the neighbours' states, so its weight in the filled states and at the Fermi level can be too high."], "values": {"filled_shells": {"Sc 3d": {"electrons_per_atom": 1.8, "centre_eV": -2.77, "lower_mark_eV": -4.4, "upper_mark_eV": -0.7}, "Ti 3d": {"electrons_per_atom": 2.7, "centre_eV": -2.99, "lower_mark_eV": -4.7, "upper_mark_eV": -0.6}, "Rh 4d": {"electrons_per_atom": 8.4, "centre_eV": -3.2, "lower_mark_eV": -4.5, "upper_mark_eV": -1.8}}, "states_at_the_fermi_level_per_eV_per_atom": 0.66, "mean_states_per_eV_per_atom_in_ranges_from_the_fermi_level": {"−1.5 to 0 eV": 0.4, "−0.3 to 0 eV": 0.52, "0 to 0.3 eV": 0.81, "0 to 1.5 eV": 1.26}, "shares_at_the_fermi_level_percent": {"Rh 4d": 35, "Ti 3d": 31, "Sc 3d": 19, "the rest": 15}, "states_at_the_fermi_level_per_eV_per_atom_of_its_element": {"Sc 3d": 0.37, "Ti 3d": 1.23, "Rh 4d": 0.46}}, "structure": {"cell": {"a": 3.122, "c": 9.85}, "sites": [["Sc", "2g", 0, 0, 0.3319], ["Ti", "1a", 0, 0, 0], ["Rh", "1d", 0.5, 0.5, 0.5], ["Rh", "2h", 0.5, 0.5, 0.1515]], "relaxed_in": "r²SCAN", "starting_structure": "a calculated one from the Alexandria database"}, "ground_state": {"method": "r²SCAN", "program": "our DFT code", "energy_above_hull_meV_per_atom": 18, "magnetic_order": "none"}, "notes_on_the_results": {"notes": ["Within 1.5 eV of the Fermi level the density of states, per eV and atom and averaged over about 0.1 eV, is highest (1.80) at the upper end of that range. Within 1.5 eV of the Fermi level it is lowest (0.25) at −0.60 eV."]}, "run_times": {"this_property": ["Our DFT code, r²SCAN single point with density of states (6 atoms, 484 k-points, 3,087-point k-mesh for the density of states): 28 s on 4 vCPUs (AMD EPYC)."]}}